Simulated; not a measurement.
{"formula": "Mg2NF", "space_group": "R-3m", "property": "band gap", "method": {"name": "HSE06, without phonons or spin–orbit coupling, but for the values that name the coupling", "program": "dft", "known_error": "In our tests on 150 semiconductors to which it gave 1 to 4 eV, HSE06 missed the measured gap by 0.3 eV on average, and was up to about 1 eV too narrow in ionic ones."}, "values": {"band_gap_eV": 2.04, "gap_type": "direct", "valence_top_at": "Γ", "conduction_bottom_at": "Γ", "least_direct_gap_eV": 2.04, "band_gap_with_spin_orbit_eV": 2.03}, "structure": {"cell": {"a": 3.156, "c": 15.281}, "sites": [["Mg", "6c", 0, 0, 0.2668], ["N", "3a", 0, 0, 0], ["F", "3b", 0, 0, 0.5]], "relaxed_in": "r²SCAN", "starting_structure": "a calculated one from the Alexandria database"}, "ground_state": {"method": "r²SCAN", "program": "dft", "energy_above_hull_meV_per_atom": 104, "band_gap_eV": 1.32, "magnetic_order": "none"}, "notes_on_the_results": {"notes": ["The gap with spin–orbit coupling is HSE06's, less the 0.01 eV that the coupling takes from the gap in r²SCAN on this structure.", "The remaining notes are on the crystal's structure and ground state.", "Another structure of this formula, one from the Materials Project in space group I4_1/amd, lies 100 meV per atom below the crystal."]}, "run_times": {"this_property": ["HSE06 single point with band energies (4 atoms, 432 k-points, bands at 2 k-points): 9 s on 16 vCPUs (AMD EPYC).", "r²SCAN+SOC single point with band energies (4 atoms, 196 k-points, with a search for the band edges over many further k-points): 8 s on 4 vCPUs (AMD EPYC).", "Together these used 2.9 vCPU-minutes.", "Of these, the runs added for a study of the band edges with spin–orbit coupling (methods run: r²SCAN+SOC) used 32 vCPU-seconds.", "A calculation may also rest on runs that weren't added for it."]}}